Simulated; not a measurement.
{"formula": "Cu2MnHfS4", "space_group": "I-42m", "property": "refractive index and optical absorption", "method": {"name": "r²SCAN by independent particles, moved to HSE06's gap, without excitons, local fields, phonons or spin–orbit coupling", "program": "dft", "known_error": "We have no test on magnets, and in our tests on 54 other crystals with direct gaps over 1.2 eV, it missed the refractive index measured below the gap by 3% on average."}, "notes": ["In a magnet one shift for all transitions is crude, and those within an ion's own shell, which colour many such crystals, are missing.", "Spin–orbit coupling, which is left out, narrows the band gap by an estimated 0.06 eV, and may move the onsets by as much.", "The onsets share the error of HSE06's gap. In our tests on 44 magnetic insulators of 3d metals, HSE06 missed the measured gap, mostly an edge of absorption, by 0.7 eV on average, and was usually too wide.", "The remaining notes are on the crystal's structure and ground state.", "r²SCAN can choose the wrong magnetic order, or give one to a crystal that really has none."], "caution": "Some of these results are doubtful; see the notes after them.", "structure": {"cell": {"a": 5.499, "c": 10.683}, "sites": [["Cu", "4d", 0, 0.5, 0.25], ["Mn", "2a", 0, 0, 0], ["Hf", "2b", 0, 0, 0.5], ["S", "8i", 0.2499, 0.2499, 0.1326]], "relaxed_in": "r²SCAN", "starting_structure": "a calculated one from the Alexandria database"}, "values": {"refractive_index_at_long_wavelengths": 2.62, "electronic_permittivity": 6.84, "refractive_index_at_589_nm": 2.86, "refractive_index_at_589_nm_by_polarisation": {"across c": 2.83, "along c": 2.92}, "birefringence_at_long_wavelengths": 0.062, "birefringence_at_589_nm": 0.087, "abbe_number": null, "onset_of_direct_absorption_at_1_per_μm_eV": 2.82, "onset_above_band_gap_eV": 0.15, "onset_of_direct_absorption_at_10_per_μm_eV": 3.03, "direct_absorption_at_589_nm_per_μm": 0, "efficiency_of_an_ideal_solar_cell_0.5_μm_thick_by_direct_absorption_percent": 6.7}, "ground_state": {"method": "r²SCAN", "program": "dft", "energy_above_hull_meV_per_atom": 62, "magnetic_order": "antiferromagnetic"}, "notes_on_the_results": {"notes": ["Every transition is moved up by 1.05 eV, which makes the least direct gap 2.69 eV, as in HSE06. That is also its band gap, to within 0.02 eV.", "The transition across r²SCAN's least direct gap is forbidden or nearly so: its Kane energy 2|p|²/m is under 0.01 eV. The first transition at that point whose mean Kane energy is 1 eV or more lies 1.26 eV higher.", "The polarisations' onsets lie close together: their spread, from where one reaches 1 per μm to where all do, is 0.03 eV.", "Up to 10 eV, the mean ε₂, smoothed by 0.1 eV, has peaks of 11 at 3.8 eV and 6.2 at 8.3 eV.", "The mean index rises by 0.2591 from 656 to 486 nm, for an Abbe number of 7.2, which doesn't count, since the crystal absorbs at or near those wavelengths.", "Sunlight (AM1.5G) offers 4.3 mA/cm² above the band gap of 2.67 eV, of which a film 500 nm thick on a mirror, with no reflection at its front, absorbs 3.1. With only the radiative loss of a perfect absorber with that gap, a film's efficiency would be 6.7%.", "The order of its spins splits polarisations that the given structure makes alike, so the spread of the onsets is unsure, and the birefringence may owe something to that order.", "The remaining notes are on the crystal's structure and ground state.", "Without a U, the gap in r²SCAN of a compound with moments on an open d shell can be several times too narrow."]}, "run_times": {"this_property": ["HSE06 single point with band energies (16 atoms, 36 k-points, bands at 6 k-points, spin-polarised): 71 s on 16 vCPUs (AMD EPYC).", "r²SCAN single point with independent-particle optics (16 atoms, 128 k-points, 64-point k-mesh for the optics, 186 bands, k·p interpolation between the k-points, spin-polarised): 88 s on 16 vCPUs (AMD EPYC).", "r²SCAN single point with independent-particle optics (16 atoms, 128 k-points, 1 k-point for the optics, 46 empty bands, spin-polarised): 56 s on 16 vCPUs (AMD EPYC).", "Together these used 57 vCPU-minutes."]}}